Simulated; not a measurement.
{"material": "GaN with Sc on 33.3% of the cation sites, as a (0001) film at -2% biaxial strain", "wanted": "its permittivity, stiffness and piezoelectric constants", "series": ["GaN with n Sc on cation sites, in a cell of 48 formula units, as a film at -2% strain: the number n changes", "GaN with 16 Sc on cation sites, in a cell of 48 formula units, as a film: the strain changes", "GaN with 16 X on cation sites, in a cell of 48 formula units, as a film at -2% strain: the element X changes"], "method": "Plane-wave PAW DFT in our DFT code, at 0 K, in a neutral periodic cell of 48 formula units, Ga32Sc16N48, with a smooth cutoff centred at 570 eV (510 in HSE06). Structures were searched with the learned potential PET-MAD, and relaxed on the forces of r²SCAN+rVV10. The cations are in one fixed quasi-random arrangement. The film is a bulk cell with no surfaces, whose plane is held at this strain from the same composition's stress-free wurtzite phase (positive is tensile). Its height is free. Values in r²SCAN, PBEsol and LDA are each relaxed again in that functional, on its own lattice. Gaps are between the last filled and the first empty level on four k-points that include Γ, after a search for lower electronic states, and HSE06's are on the r²SCAN+rVV10 structures. Optical permittivities and Born charges are by perturbation theory, on k-points that our DFT code refines. The ions' harmonic response, the stiffness and the Berry phases are by finite differences on a shifted 2×2×2 k-mesh.", "definitions": "Permittivities are relative and at fixed strain, stiffnesses are at fixed field, and piezoelectric constants are the proper ones. All are those of one domain, with no part from moving walls, hopping defects or a change of phase. Axis 3 is c, from a cation to the anion that it bonds along c, and the tensors are averaged about it. d33f = e33/C33 and e31f = e31 − e33·C13/C33 are a clamped film's, kt² = e33²/(e33² + ε₀·ε33·C33), and the sound speed is the longitudinal one at open circuit. Stiffnesses are the slopes of the stress in the strained state, and C13 is that of σ3. The effective polar frequency is that at which one vibration with all the Born charges' strength would give the ions' part of the permittivity. The shifts are means along axis 3, for a field or a strain along it, and linearity is tested only there. Coordinations are Hoppe's effective ones.", "known_errors": ["Mean errors of r²SCAN+rVV10 against measurements at room temperature, with marks that were set beforehand: undoped wurtzites' stiffness, 5% on 15 values (mark 10%); undoped wurtzites' piezoelectric constants, 17% on 6 values (mark 20%); undoped wurtzites' static permittivity, 8% on 5 values (mark 15%); d33 in wurtzite alloys other than AlScN, 57% on 4 values (mark 30%), which misses; their gain in d33, 37% on 6 changes with doping (mark 50%); wurtzites' optical permittivity, 12% on 11 values (mark 10%) and 37% on 5 changes with doping (mark 50%), which misses.", "For GaN alone, the sizes were off by these amounts: static permittivity +0 to +1% (2 values); stiffness −2 to +5% (5 values); optical permittivity +1% (1 value).", "Most alloys' measured values are films' or resonators', and laboratories differ by up to about half, so that error may not all be the method's. Strained films, GaN's piezoelectric constants and hosts other than AlN, GaN and ZnO weren't checked against measurements.", "Against denser k-meshes, in three alloys, the semilocal permittivities, stiffnesses and e33 moved by 0.2% at most, and the shears' e by under 2%.", "In 8 polar cells VASP, along our DFT code's patterns of shifts, differed on average by 12.6% in the ions' part of ε33, 1.2% in e33 and 0.3% in C33.", "In 12 nitride alloys, the standard deviation between two or three quasi-random arrangements was 0 to 8% in e33, 1 to 12% in d33f and 0 to 5% in ε33."], "phases": {"wurtzite": {"static_permittivity_33": {"r²SCAN+rVV10": 12.07, "r²SCAN": 12.15, "PBEsol": 12.74, "LDA": 12.38}, "static_permittivity_11": {"r²SCAN+rVV10": 10.33, "r²SCAN": 10.38, "PBEsol": 10.94, "LDA": 10.66}, "optical_permittivity_33": {"r²SCAN+rVV10": 5.89, "r²SCAN": 5.87, "PBEsol": 6.4, "LDA": 6.32}, "optical_permittivity_11": {"r²SCAN+rVV10": 5.69, "r²SCAN": 5.67, "PBEsol": 6.17, "LDA": 6.1}, "e33_C_per_m2": {"r²SCAN+rVV10": 1.1, "r²SCAN": 1.01, "PBEsol": 1.05, "LDA": 1.14}, "e31_C_per_m2": {"r²SCAN+rVV10": -0.63, "r²SCAN": -0.6, "PBEsol": -0.62, "LDA": -0.65}, "e15_C_per_m2": {"r²SCAN+rVV10": -0.39, "r²SCAN": -0.37, "PBEsol": -0.38, "LDA": -0.4}, "d33f_pm_per_V": {"r²SCAN+rVV10": 3.85, "r²SCAN": 3.55, "PBEsol": 3.86, "LDA": 3.98}, "e31f_C_per_m2": {"r²SCAN+rVV10": -1.14, "r²SCAN": -1.06, "PBEsol": -1.11, "LDA": -1.2}, "thickness_coupling_kt2_percent": {"r²SCAN+rVV10": 3.8, "r²SCAN": 3.2, "PBEsol": 3.5, "LDA": 4.0}, "C33_GPa": {"r²SCAN+rVV10": 285, "r²SCAN": 285, "PBEsol": 271, "LDA": 285}, "C11_GPa": {"r²SCAN+rVV10": 304, "r²SCAN": 303, "PBEsol": 288, "LDA": 304}, "C12_GPa": {"r²SCAN+rVV10": 157, "r²SCAN": 154, "PBEsol": 151, "LDA": 162}, "C13_GPa": {"r²SCAN+rVV10": 132, "r²SCAN": 128, "PBEsol": 128, "LDA": 138}, "C44_GPa": {"r²SCAN+rVV10": 66, "r²SCAN": 67, "PBEsol": 62, "LDA": 64}, "sound_speed_along_c_km_per_s": {"r²SCAN+rVV10": 7.52, "r²SCAN": 7.52, "PBEsol": 7.33, "LDA": 7.44}, "gap_eV": {"r²SCAN+rVV10": 3.12, "r²SCAN": 3.13, "PBEsol": 2.67, "LDA": 2.86, "HSE06": 3.96}, "lattice_constants_A": {"r²SCAN+rVV10": [3.233, 5.296], "r²SCAN": [3.238, 5.31], "PBEsol": [3.233, 5.299], "LDA": [3.204, 5.251]}, "what_explains_them_in_r²SCAN+rVV10": {"c_over_a": 1.638, "mean_u": 0.3776, "least_and_most_buckling_of_a_column_A": [0.53, 0.71], "volume_per_cation_site_A3": 23.97, "density_g_per_cm3": 5.228, "by_element": {"Ga": {"coordination": 4.0, "bond_A": 1.945, "bader_charge_e": 1.65, "born_charge_11_33_e": [2.68, 2.8], "shift_against_N_pm_per_MV_per_cm": 0.25, "shift_against_N_pm_per_percent_of_strain": 0.64}, "Sc": {"coordination": 4.0, "bond_A": 2.06, "bader_charge_e": 1.88, "born_charge_11_33_e": [3.07, 3.21], "shift_against_N_pm_per_MV_per_cm": 0.32, "shift_against_N_pm_per_percent_of_strain": 1.87}, "N": {"coordination": 3.9, "bond_A": 1.976, "bader_charge_e": -1.72, "born_charge_11_33_e": [-2.81, -2.94]}}, "mean_stress_in_the_plane_GPa": -6.3, "effective_polar_frequency_11_33_per_cm": [558, 505], "ions'_part_of_the_permittivity_33": {"linear": 6.18, "between fields of ±1 MV/cm": 6.18}, "with_the_ions_clamped": {"e33_C_per_m2": -1.0, "C33_GPa": 385}, "ions'_part_of_e33_C_per_m2": {"linear": 2.09, "between strains of ±0.5%": 2.09}}}}, "changes": {"from": "GaN with Sc on 33.3% of the cation sites, as a (0001) film at 0% biaxial strain", "the wurtzite phase's static permittivity along c": {"r²SCAN+rVV10": -1.08, "r²SCAN": -1.04, "PBEsol": -1.15, "LDA": -1.15, "methods_agree_on_the_sign": "yes"}, "the wurtzite phase's e33, in C/m²": {"r²SCAN+rVV10": -0.65, "r²SCAN": -0.63, "PBEsol": -0.66, "LDA": -0.69, "methods_agree_on_the_sign": "yes"}, "the wurtzite phase's d33 with its plane clamped, in pm/V": {"r²SCAN+rVV10": -3.64, "r²SCAN": -3.4, "PBEsol": -3.82, "LDA": -3.92, "methods_agree_on_the_sign": "yes"}, "the wurtzite phase's thickness coupling kt², in %": {"r²SCAN+rVV10": -6.3, "r²SCAN": -5.7, "PBEsol": -6.1, "LDA": -6.8, "methods_agree_on_the_sign": "yes"}, "the wurtzite phase's C33, in GPa": {"r²SCAN+rVV10": 51, "r²SCAN": 49, "PBEsol": 49, "LDA": 53, "methods_agree_on_the_sign": "yes"}}, "r²SCAN+rVV10_structure_of_the_wurtzite_phase": {"cell_A": [[9.699, 0.0, 0.0], [0.0, 11.2, 0.0], [0.0, 0.0, 10.593]], "fractional_positions": {"Ga": "0.9984 0.0071 0.9986; 0.1666 0.2458 0.9992; 0.9981 0.1621 0.2491; 0.9953 0.0052 0.5013; 0.1578 0.2525 0.5009; 0.9961 0.1687 0.7504; 0.1646 0.4145 0.7512; 0.9952 0.6688 0.2561; 0.1599 0.9217 0.2535; 0.9943 0.4970 0.5068; 0.9962 0.6674 0.7462; 0.1612 0.9196 0.7496; 0.3327 0.1678 0.2570; 0.5051 0.4112 0.2541; 0.5075 0.2494 0.4979; 0.3360 0.4971 0.0043; 0.5014 0.7484 0.9974; 0.5068 0.9191 0.2548; 0.5083 0.7503 0.5039; 0.5038 0.9145 0.7463; 0.8321 0.2476 0.9973; 0.6695 0.1626 0.2559; 0.6721 0.9984 0.5016; 0.8329 0.2488 0.5031; 0.6716 0.1646 0.7463; 0.8328 0.4145 0.7489; 0.6626 0.4997 0.9979; 0.8361 0.9192 0.2551; 0.6741 0.5010 0.5040; 0.8312 0.7510 0.5037; 0.6717 0.6686 0.7485; 0.8374 0.9198 0.7464", "Sc": "0.1632 0.4112 0.2462; 0.9974 0.4955 0.9904; 0.1585 0.7537 0.0017; 0.1603 0.7524 0.4969; 0.3322 0.9986 0.0059; 0.5018 0.2534 0.0051; 0.3360 0.0006 0.4889; 0.3306 0.1639 0.7430; 0.5057 0.4164 0.7468; 0.3367 0.6705 0.2435; 0.3346 0.4966 0.4951; 0.3336 0.6685 0.7536; 0.6694 0.0003 0.9976; 0.8309 0.4127 0.2510; 0.8316 0.7527 0.9956; 0.6681 0.6687 0.2514", "N": "0.9976 0.0008 0.1856; 0.1652 0.2360 0.1842; 0.9959 0.1677 0.4358; 0.1534 0.4150 0.4408; 0.9994 0.0053 0.6860; 0.1539 0.2535 0.6849; 0.9992 0.1710 0.9361; 0.1770 0.4095 0.9386; 0.9968 0.5089 0.1850; 0.1565 0.7566 0.2003; 0.9867 0.6591 0.4409; 0.1532 0.9253 0.4352; 0.9991 0.4996 0.6945; 0.1576 0.7549 0.6944; 0.9965 0.6648 0.9277; 0.1575 0.9255 0.9337; 0.3351 0.0000 0.2085; 0.5024 0.2447 0.2025; 0.3313 0.1815 0.4427; 0.5160 0.4133 0.4394; 0.3331 0.9878 0.6862; 0.5097 0.2432 0.6817; 0.3306 0.1682 0.9385; 0.4984 0.4235 0.9405; 0.3422 0.4917 0.1916; 0.5051 0.7629 0.1800; 0.3426 0.6730 0.4408; 0.5153 0.9114 0.4380; 0.3260 0.4962 0.6891; 0.5109 0.7515 0.6869; 0.3345 0.6631 0.9534; 0.4997 0.9087 0.9299; 0.6700 0.0005 0.1961; 0.8331 0.2393 0.1830; 0.6708 0.1632 0.4408; 0.8333 0.4131 0.4480; 0.6697 0.9993 0.6877; 0.8335 0.2497 0.6876; 0.6712 0.1700 0.9295; 0.8200 0.4099 0.9341; 0.6597 0.4963 0.1819; 0.8401 0.7577 0.1920; 0.6698 0.6653 0.4473; 0.8359 0.9165 0.4413; 0.6789 0.5065 0.6867; 0.8345 0.7541 0.6895; 0.6596 0.6619 0.9338; 0.8429 0.9238 0.9290"}}, "run_times": ["one phase's search with PET-MAD, and its r²SCAN+rVV10 relaxations in our DFT code (96 atoms): 135 s on 4 vCPUs (AMD EPYC).", "one phase's search with PET-MAD, and its r²SCAN+rVV10 relaxations in our DFT code (96 atoms): 121 s on 8 vCPUs (AMD EPYC).", "one phase's r²SCAN+rVV10 relaxations in our DFT code as a clamped film, with starts and steps from PET-MAD (96 atoms): 98 s on 8 vCPUs (AMD EPYC).", "r²SCAN+rVV10 relaxations and responses to fields and strains, for 1 phase, in our DFT code (96 atoms): 108 s on one H200.", "the phases relaxed again in r²SCAN, in our DFT code, with steps from PET-MAD (96 atoms): 144 s on 8 vCPUs (AMD EPYC).", "r²SCAN relaxations and responses to fields and strains, for 1 phase, in our DFT code (96 atoms): 77 s on one H200.", "the phases relaxed again in PBEsol, in our DFT code, with steps from PET-MAD (96 atoms): 90 s on 8 vCPUs (AMD EPYC).", "PBEsol relaxations and responses to fields and strains, for 1 phase, in our DFT code (96 atoms): 67 s on one H200.", "the phases relaxed again in LDA, in our DFT code, with steps from PET-MAD (96 atoms): 90 s on 8 vCPUs (AMD EPYC).", "LDA relaxations and responses to fields and strains, for 1 phase, in our DFT code (96 atoms): 51 s on one H200.", "HSE06 single points in our DFT code, with a search for lower electronic states (96 atoms): 16 s on one H200."]}